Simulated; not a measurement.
{"step": "ScCl3* + H* → ScCl2* + HCl*", "face": "ScSi(010)", "about": "Part of a network of reactions for the thermal atomic layer deposition of ScSi on itself. The slab was cut from the crystal at rev-vdW-DF2's lattice (a = 3.975, b = 9.870, c = 3.658 Å), and is 7.6 Å thick, with its lowest 50% of atoms held and Sc and Si outermost. In rev-vdW-DF2 it had the lowest surface energy of 26 endings of 9 low-index faces that aren't polar, each in its smallest cell, at chemical potentials midway between those of the film's equilibria with its two neighbouring solids. In rev-vdW-DF2's tests of this slab with Cl, CO and an adatom, a finer k-mesh than the energies' moved an energy of adsorption by up to 0.01 eV (0.6%), a wider cell (where the site was the same) by 0.007 eV (0.3%), and more held layers by 0.02 eV (1.1%), where the percentages are of those energies' mean size. Its low work function can bring the program's warning of density in the vacuum, but 7.5 Å more vacuum moved the energies of HN(CH₃)₂, CH₃ and Br by at most 0.001 eV (0.1% of their binding).", "method": "Plane-wave PAW DFT in our DFT code. rev-vdW-DF2 made the structures and vibrations, from starts that learned potentials proposed, and r²SCAN+rVV10, optB88-vdW and RPBE are single points on those structures. optB88-vdW is close kin to rev-vdW-DF2, so their agreement shows little, and RPBE has no dispersion, so it binds large fragments too weakly. A star marks what is adsorbed. Each fragment is alone in its cell on a clean face, where a film that grows is crowded and rough. Energies are electronic, with no zero-point energy unless they say so. The slab is Sc32Si32, with its lowest 32 atoms held, in a cell of 1.16 nm² by 25 Å, with a dipole correction. Its k-mesh is 2×2 shifted for structures and 3×3 for energies, which are extrapolated from a Gaussian smearing of 0.2 eV. Each energy had a search for lower electronic states. rev-vdW-DF2's also tested for a magnet, and the other methods have spin only where it found one. Wavenumbers are with the slab held still, so by the reduced mass the stretch of a bond to one of its atoms is too low, by up to about half where that atom is much the lighter. Reactants and products are each at their lowest found, and apart, from runs that aren't among those timed here. For a metal complex that any cycle doses, a whole silane, H2, O2, O3 and N2O, that is only among the forms in which it lands from the gas. Atoms count as bonded within 1.22 times the sum of their covalent radii plus 0.1 Å, and hollows of different stacking aren't told apart.", "search": "The learned potential PET-MAD began 36 scans and 80 guesses with the bonds half made, and refined the lowest, which it also tried at 24 other places. Another learned potential climbed from 32 copies of the lowest tops. DFT tried 2 of the lowest paths, and a lower one may exist. Moves between sites and conformers are taken to be faster than the step. One calculator jumped between all these structures, which is the likely cause of any warning on its trajectory's energy.", "known_errors": ["Against 15 barriers of small molecules on Ru, Rh, Ir and NiAl, derived from measurements (three are those of functionals that match molecular beams, one of them RPBE), the mean absolute error was 0.41 eV (46% of the mean size) in rev-vdW-DF2, 0.50 (55%) in r²SCAN+rVV10, 0.35 (39%) in optB88-vdW and 0.16 (18%) in RPBE. On average rev-vdW-DF2 put the 7 from the gas 0.56 eV (77%) too low, the 5 splittings on the surface 0.29 eV (31%) too low and the 3 recombinations 0.28 eV (22%) too high. In rev-vdW-DF2, 29 differences between them of over 0.2 eV (0.87 on average) were 58% off, and 86% had the right sign. So rev-vdW-DF2 missed our pass mark (0.2 eV and 25%, with differences under 50% off and 85% right in sign). RPBE met it. Trends between faces are barely tested. No measured case had a halogen, a precursor or a large ligand, or was on Mo or a silicide.", "In all 26 whole reactions that were checked against tabulated enthalpies (of metal halides, carbonyls and RuO₄), all four methods put the way from the gaseous precursor to the film too far uphill, by a mean 1.6 to 1.9 eV a molecule (47% to 57% of the mean size). Their spread doesn't show this error, and how it's shared among the steps is unknown.", "A random 162 steps were searched again on PET-MAD alone, about three times as hard and from another seed. In rev-vdW-DF2 its top was over 0.1 eV lower (about 14% of a typical barrier) in 24, and that much higher in 11. Only 10 of the lower ones were converged saddles that lead to the products, and those were at most 0.5 eV lower.", "As a test of the program alone, VASP made r²SCAN+rVV10 single points on the same structures for 1099 steps of smaller fragments without spin. Its barriers differed from our DFT code's by a mean 0.004 eV (0.6% of their mean size), and by at most 0.03."], "outcome": "On the lowest proposed path DFT couldn't converge this step's saddle, so the barrier is only an estimate, which may be too high or too low. The top is no stationary point: DFT relaxed it with its reacting coordinates held where PET-MAD's path was highest, and with springs on any other bond within the adsorbate that was about to part. Its distances from the slab were held too, as a first relaxation slid away from that point or was otherwise unsound. ", "in_rev-vdW-DF2": {"apart": {"ScCl3*": "Sc to 3 Sc and 1 Si; Cl to 1 Sc (×3)", "H*": "H to 2 Sc", "ScCl2*": "Sc to 4 Sc and 1 Si; Cl to 1 Sc (×2)"}, "at_the_top": {"bonds_to_the_slab_Å": {"Sc1–Si(s)": [2.57], "Sc1–Sc(s)": [3.3, 3.33, 3.34, 3.42], "Cl2–Sc(s)": [2.61], "Cl3–Sc(s)": [2.6], "Cl4–Sc(s)": [2.76]}, "own_bonds_Å": {"Sc1–Cl2": 2.46, "Sc1–Cl3": 2.47, "Cl4–H5": 1.29}, "bader_charge_e": -0.5, "bader_charges_e": {"Sc1": 1.13, "Cl2": -0.79, "Cl3": -0.79, "Cl4": -0.34, "H5": 0.28}, "work_function_eV": {"clean": 2.93, "with_it": 3.31}, "d_band_centre_of_the_bonded_atoms_when_clean_eV": 1.38, "moment_of_the_cell_μB": 1.77, "largest_move_of_a_slab_atom_Å": 0.15, "wavenumbers_cm-1": "254i 51i 25 51 59 65 79 114 151 156 190 192 267 329 2735", "structure_Å": "Sc1 0.00 0.00 2.09; Cl2 -0.06 2.37 2.74; Cl3 0.20 -2.38 2.72; Cl4 5.06 2.05 2.70; H5 4.12 2.88 3.00; Si(s) 0.05 -0.01 -0.49; Sc(s) -0.17 2.66 0.15; Sc(s) 2.73 -0.01 0.02; Sc(s) -2.63 -0.02 0.03; Sc(s) 0.27 -2.69 0.14; Sc(s) 5.23 2.68 0.02"}}, "notes": ["HCl* has no energy, as it relaxed to Cl* + H*."], "doubts": ["Some of these results are doubtful; see the notes after them."], "notes_on_the_results": {"doubts": ["No minimum was found for HCl on this face, so the barrier leaves out the products. With HCl as a gas they lie 3.58 eV above the reactants in rev-vdW-DF2, and 0.45 eV above this top, so freeing it takes at least that much more."]}, "run_times": ["a search for a fragment's poses with the learned potential PET-MAD (68 atoms): 387 s on 16 vCPUs (Intel Xeon).", "a search for a step's saddles with the learned potential PET-MAD (69 atoms): 2,211 s on 16 vCPUs (Intel Xeon).", "rev-vdW-DF2 search for a saddle and its ends in our DFT code, with the learned potential PET-MAD choosing the steps, 3 runs (69 atoms): 689 to 5,822 s each on 16 vCPUs (AMD EPYC).", "rev-vdW-DF2 relaxation of a slab in our DFT code (64 atoms): 66 s on 16 vCPUs (Intel Xeon).", "rev-vdW-DF2 single point on a slab in our DFT code, with a search for lower electronic states, 3 runs (64 to 69 atoms): 26 to 242 s each on 16 vCPUs (AMD EPYC, Intel Xeon).", "r²SCAN+rVV10 single point on a slab in our DFT code, with a search for lower electronic states, 2 runs (64 to 69 atoms): 99 to 381 s each on 16 vCPUs (AMD EPYC, Intel Xeon).", "optB88-vdW single point on a slab in our DFT code, with a search for lower electronic states, 2 runs (64 to 69 atoms): 34 to 280 s each on 16 vCPUs (AMD EPYC, Intel Xeon).", "RPBE single point on a slab in our DFT code, with a search for lower electronic states, 2 runs (64 to 69 atoms): 48 to 129 s each on 16 vCPUs (AMD EPYC, Intel Xeon).", "searches for saddles and their ends with a learned potential, and not DFT (69 atoms): 30 s on one shared H100.", "rev-vdW-DF2 relaxation of a held top in our DFT code, with the learned potential PET-MAD choosing the steps (69 atoms): 492 s on 16 vCPUs (Intel Xeon).", "rev-vdW-DF2 force constants of an adsorbate by finite differences in our DFT code (69 atoms): 466 s on 16 vCPUs (AMD EPYC)."]}